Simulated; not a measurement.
{"formula": "Li2CoSnS4", "space_group": "Pc", "property": "magnetic ordering temperature, exchange couplings and magnons", "method": {"name": "r²SCAN fit to collinear orders' energies, with a classical Monte Carlo", "program": "The DFT code and UppASD 6.0.2", "known_error": "On insulators in our tests, it came within a quarter of the measured ordering temperature for 8 of 17, and was mostly too high."}, "notes": ["These values belong to the calculated collinear order, which may well not be the real one, and another order would have others.", "The couplings are from the energies of collinear orders, with the relaxed crystal held. 21 runs were made, in cells of up to 32 atoms. The k-meshes have 16 to 36 points.", "The model leaves out anisotropy, which can hold a collinear order against a small gain.", "The Curie–Weiss temperature is much rougher than an ordering temperature, and can have the wrong sign where couplings compete.", "A coupling's neighbours are the number of such pairs that an atom of its first site has, on average.", "With the same couplings, quantum spins S would have mean-field and Curie–Weiss temperatures (S + 1)/S times as large as these classical ones.", "The values leave out spin–orbit coupling.", "The remaining notes are on the crystal's structure and ground state.", "r²SCAN can choose the wrong magnetic order, or give one to a crystal that really has none."], "caution": "Some of these results are doubtful; see the notes after them.", "values": {"neel_temperature_K": null, "mean_field_temperature_K": null, "curie_weiss_temperature_K": -5.8, "model_keeps_the_order": false, "magnon_bandwidth_meV": null, "mean_spins_with_what_they_induce_μB": {"Co": 3.0}, "chief_couplings": [{"pair": "Co–Co", "distance_Å": 5.59, "neighbours": 2, "spins": "half opposed", "J_meV": -0.49}, {"pair": "Co–Co", "distance_Å": 5.59, "neighbours": 2, "spins": "half opposed", "J_meV": -0.18}, {"pair": "Co–Co", "distance_Å": 6.37, "neighbours": 2, "spins": "parallel", "J_meV": 0.46}, {"pair": "Co–Co", "distance_Å": 6.72, "neighbours": 4, "spins": "half opposed", "J_meV": 0.11}, {"pair": "Co–Co", "distance_Å": 7.95, "neighbours": 2, "spins": "opposed", "J_meV": -0.77}]}, "structure": {"cell": {"a": 6.365, "b": 6.707, "c": 10.184, "beta": 128.68}, "sites": [["Li", "2a", 0, 0.1628, 0], ["Li", "2a", 0.2536, 0.3359, 0.753], ["Co", "2a", 0.5018, 0.1725, 0.5041], ["Sn", "2a", 0.7454, 0.3282, 0.2501], ["S", "2a", 0.1354, 0.1752, 0.4995], ["S", "2a", 0.3767, 0.3169, 0.2607], ["S", "2a", 0.6195, 0.1504, 0.0041], ["S", "2a", 0.8565, 0.3306, 0.7406]], "relaxed_in": "r²SCAN", "starting_structure": "a measured one from the Crystallography Open Database"}, "ground_state": {"method": "r²SCAN", "program": "dft", "energy_above_hull_meV_per_atom": 0, "magnetic_order": "antiferromagnetic"}, "notes_on_the_results": {"notes": ["They are fitted to E = −Σ J e·e over pairs of unit vectors, so a positive J favours parallel spins. There are 7 couplings, out to 8.0 Å, which take in those of longer bonds. Of the couplings, 1 is too small to tell from none, and taken as none. The fit misses the energies by 0.06 meV per spin, where those energies span 2.6 meV per spin. So large a misfit could hide weak couplings that matter, so the results are rough.", "All of one atom's couplings add up to: Co +2.46 meV. In such a sum each counts as positive where it favours this order. In the model, parallel spins lie 2.0 meV per spin above this order, with the structure held.", "Cooled in UppASD, the model ends in a spiral or canted state, 0.15 meV per spin below this order. That gain is 10.7% of the cooled state's energy. In that state the Co–Co pairs at 5.59 Å that are parallel in this order have a mean cosine of −0.30, and the Co–Co pairs at 5.59 Å that are opposed in this order have a mean cosine of −0.30.", "In a classical Monte Carlo (UppASD) the cooled state orders at 5.7 K, against 11 K in mean field. Since that state isn't the collinear order that was calculated, neither of its temperatures is given as a value.", "The remaining notes are on the crystal's structure and ground state.", "Without a U, the gap in r²SCAN of a compound with moments on an open d shell can be several times too narrow."]}, "run_times": {"this_property": ["r²SCAN single point, 20 runs (spin-polarised): from 15 s (16 atoms, 36 k-points) to 32 s (32 atoms, 18 k-points) on 16 vCPUs (AMD EPYC), summing to 6.4 min.", "r²SCAN single point (16 atoms, 36 k-points, spin-polarised): 25 s on 4 vCPUs (AMD EPYC).", "UppASD, classical Heisenberg Monte Carlo temperature scan with the model's ground state (4 spins and 24 couplings per cell, supercells of some thousands of spins): 34 s on 16 vCPUs (AMD EPYC).", "Together these used 1.9 vCPU-hours."]}}